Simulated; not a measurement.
{"formula": "BaSr3O4", "space_group": "Cmmm", "property": "elastic stiffness", "method": {"name": "r²SCAN, from the stresses under strains of about 1% with the atoms relaxed, at 0 K", "program": "dft", "known_error": "In our tests of r²SCAN on semiconductors and insulators without moments, the bulk modulus was typically 6% from the measured one (167 crystals), and the shear modulus 4%, mostly too high (57)."}, "notes": ["The constants are the independent ones, in Voigt's notation, with x along a and y in the plane of a and b.", "The first three moduli are a polycrystal's, as Hill's means of Reuss's and Voigt's bounds, and they give the sound speeds and the Debye temperature. The hydrostatic bulk modulus is a single crystal's, in the limit of zero pressure. The minimum conductivity is Cahill's estimate of what vibrations alone would carry in the same solid fully disordered, at high temperature, and isn't the crystal's.", "An elastically stable crystal can still have unstable vibrations.", "The remaining notes are on the crystal's structure and ground state.", "The gap in r²SCAN is typically 20 to 30% too narrow, by our tests."], "caution": "The crystal's structure or ground state is in some doubt; see the notes after the results.", "structure": {"cell": {"a": 7.45, "b": 10.521, "c": 3.715}, "sites": [["Ba", "2a", 0, 0, 0], ["Sr", "2b", 0.5, 0, 0], ["Sr", "4f", 0.25, 0.25, 0.5], ["O", "4h", 0.261, 0, 0.5], ["O", "4i", 0, 0.255, 0]], "relaxed_in": "r²SCAN", "starting_structure": "a calculated one from the Alexandria database"}, "values": {"bulk_modulus_GPa": 88.0, "shear_modulus_GPa": 52.0, "young_modulus_GPa": 130, "poisson_ratio": 0.25, "elastically_stable": true, "elastic_constants_GPa": {"C11": 157, "C12": 49.3, "C13": 59.0, "C22": 166, "C23": 48.8, "C33": 155, "C44": 47.4, "C55": 58.4, "C66": 48.4}, "density_g_per_cm3": 5.29, "hydrostatic_bulk_modulus_GPa": 88.0, "bulk_modulus_bounds_GPa": [88.0, 88.0], "shear_modulus_bounds_GPa": [51.8, 52.2], "universal_anisotropy_index": 0.05, "bulk_over_shear_modulus": 1.69, "young_moduli_along_x_y_z_GPa": [128, 144, 126], "linear_compressibilities_along_x_y_z_per_TPa": [3.73, 3.78, 3.85], "longitudinal_sound_speed_km_per_s": 5.45, "transverse_sound_speed_km_per_s": 3.13, "mean_sound_speed_km_per_s": 3.48, "debye_temperature_K": 394, "minimum_lattice_thermal_conductivity_W_per_m_K": 0.94}, "ground_state": {"method": "r²SCAN", "program": "dft", "energy_above_hull_meV_per_atom": 26, "magnetic_order": "none"}, "notes_on_the_results": {"notes": ["The remaining notes are on the crystal's structure and ground state.", "Learned potentials relaxed some other structures of this formula and put them higher, and DFT didn't calculate them, so one may still be lower."]}, "run_times": {"this_property": ["r²SCAN relaxation in a fixed cell for the elastic constants, 6 runs (8 atoms, 120 k-points): from 10 s (2 steps) to 13 s (3 steps) on 4 vCPUs (AMD EPYC), summing to 70 s."]}}